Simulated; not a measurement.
{"formula": "NaGeNbO5", "space_group": "P2_1/c", "property": "spin–orbit splittings at the band edges", "method": {"name": "r²SCAN with spin–orbit coupling", "program": "dft", "known_error": "In our tests on 11 semiconductors with no atom heavier than tellurium, r²SCAN's split-off energies were typically 5% under the measured ones (in Carrier and Wei, arXiv:cond-mat/0403409), while its gaps are usually too narrow, and its spin splittings have had only one test against measurement (Sakano et al., arXiv:1205.3005)."}, "notes": ["The bands, and so the gap, were made self-consistent with spin–orbit coupling, with no atom moved.", "The crystal has an inversion, which with time reversal keeps every level twofold, so no band's spins are split.", "The remaining notes are on the crystal's structure and ground state.", "In a wide-gap oxide of Ti, V, Nb, Ta, Mo or W, the gap in r²SCAN is typically 0 to 15% below the measured edge of absorption, by our tests."], "structure": {"cell": {"a": 6.793, "b": 8.91, "c": 7.529, "beta": 115.27}, "sites": [["Na", "4e", 0.2406, 0.0813, 0.2056], ["Ge", "4e", 0.2458, 0.0634, 0.7478], ["Nb", "4e", 0.2596, 0.7389, 0.9797], ["O", "4e", 0.0459, 0.1805, 0.5816], ["O", "4e", 0.1517, 0.5494, 0.3862], ["O", "4e", 0.2533, 0.6784, 0.7475], ["O", "4e", 0.3619, 0.5467, 0.125], ["O", "4e", 0.4367, 0.189, 0.9094]], "relaxed_in": "r²SCAN", "starting_structure": "a measured one from the Crystallography Open Database"}, "values": {"r²SCAN_gap_without_the_coupling_eV": 3.78, "r²SCAN_gap_with_the_coupling_eV": 3.78, "valence_top_at": "Γ", "conduction_bottom_at": "Γ", "valence_spin_splitting_meV": 0, "valence_spin_splitting_coefficient_α_eV_Å": 0, "conduction_spin_splitting_meV": 0, "conduction_spin_splitting_coefficient_α_eV_Å": 0}, "ground_state": {"method": "r²SCAN", "program": "dft", "energy_above_hull_meV_per_atom": 0, "magnetic_order": "none"}, "notes_on_the_results": {"notes": ["Without the coupling, neither edge is a threefold level that lies clear of the other bands, so no split-off energy is given."]}, "run_times": {"this_property": ["r²SCAN+SOC single point with band energies (32 atoms, 24 k-points, with a search for the band edges over many further k-points): 33 s on 16 vCPUs (AMD EPYC)."]}}